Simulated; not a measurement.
{"formula": "La3Co2Ga4", "space_group": "C2/m", "property": "plasma frequency and Fermi velocity", "method": {"name": "r²SCAN", "program": "The DFT code and BoltzTraP2 26.3.1", "known_error": "In our tests on 28 metals, its plasma frequencies missed the measured ones by 13% in the median and were mostly too high, most of all in the magnets Fe and FeSn, at 1.7 and 2.6 times the measured."}, "notes": ["BoltzTraP2 interpolated the bands from 2210 irreducible k-points. The sums over the Fermi surface are at 300 K, without spin–orbit coupling, averaged over magnetic domains. The plasma frequency is Drude's, unscreened. All electrons are taken to have one mean free path λ, which isn't calculated. Correlations that make electrons heavier are left out.", "These are the figures of the magnetic order that is given, and can change much with that order.", "The remaining notes are on the crystal's structure and ground state.", "r²SCAN puts the magnetic metals Cr, Fe and Co too low in energy beside many of their compounds, so one that has been made can seem unstable, most of all where that element is among its competing phases.", "r²SCAN can give a metal moments that are too large, or that the real one lacks, and can choose the wrong order."], "caution": "The crystal's structure or ground state is in some doubt; see the notes after the results.", "structure": {"cell": {"a": 10.494, "b": 4.52, "c": 8.365, "beta": 99.58}, "sites": [["La", "2a", 0, 0, 0], ["La", "4i", 0.3883, 0, 0.3024], ["Co", "4i", 0.3077, 0, 0.6294], ["Ga", "4i", 0.1108, 0, 0.4167], ["Ga", "4i", 0.2831, 0, 0.912]], "relaxed_in": "r²SCAN", "starting_structure": "a calculated one from the Alexandria database"}, "values": {"plasma_frequency_eV": 1.97, "rms_fermi_velocity_1e5_m_per_s": 2.25, "resistivity_times_mean_free_path_1e-16_ohm_m2": 30.9, "lowest_plasma_frequency_eV": 1.82, "highest_plasma_frequency_eV": 2.1, "resistivity_times_mean_free_path_along_best_axis_1e-16_ohm_m2": 26.6, "resistivity_times_mean_free_path_along_worst_axis_1e-16_ohm_m2": 37.1}, "ground_state": {"method": "r²SCAN", "program": "dft", "energy_above_hull_meV_per_atom": 97, "magnetic_order": "antiferromagnetic"}, "notes_on_the_results": {"notes": ["The plasma frequency is 2.10 eV at 19° from the normal to the ab plane, 1.99 along b and 1.82 at 19° from a, with a root mean square of 1.97. On their own k-mesh, these sums have 0.64 states per eV and atom at the Fermi level.", "The resistivity times λ is 26.6 × 10⁻¹⁶ Ω m² at 23° from the normal to the ab plane, 30.6 along b and 37.1 at 12° from [10−1], with a harmonic mean of 30.9.", "The remaining notes are on the crystal's structure and ground state.", "In its magnetic order, a distortion shifts atoms by up to 0.04 Å, which is averaged out in the structure that is given."]}, "run_times": {"this_property": ["r²SCAN single point with band energies, 11 runs (18 atoms, 240 k-points, spin-polarised): from 1.8 min (bands at 101 k-points) to 3.6 min (bands at 552 k-points) on 16 vCPUs (AMD EPYC), summing to 29 min.", "BoltzTraP2, band interpolation and Boltzmann transport, 4 runs (18 atoms, 18 bands): from 4 s (101 irreducible k-points) to 30 s (2,210 irreducible k-points) on 4 vCPUs (AMD EPYC), summing to 44 s.", "Together these used 7.8 vCPU-hours."]}}